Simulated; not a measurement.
{"series": "Responses to fields and strains: Al0.75Sc0.25N with n Ga on cation sites, in a cell of 48 formula units, stress-free", "what_changes": "the number n", "about": "These values are gathered from the members' own records, and the series may have further members that aren't given here. A pair of members is compared in the methods that have both. The methods disagree on it if two put it in opposite orders, each by more than any stated margin, and it's otherwise too close to tell if one is within that margin. Signs are counted likewise. A percentage is null where the mean size is within the margin. Agreement between methods doesn't show that they're right.", "quantities": [{"quantity": "the wurtzite phase's static permittivity along c", "methods_and_checks": ["DFT, for one domain at 0 K, from structures that the learned potential PET-MAD proposed. Each functional has its own relaxations. Against measurements, the static permittivity of stress-free cells in r²SCAN+rVV10 had errors of −35 to +15% (9 values) in AlN and its alloys."], "members": [{"member": "n = 0 (Al36Sc12N48)", "r²SCAN+rVV10": 11.97, "r²SCAN": 11.98, "PBEsol": 12.8, "LDA": 12.58, "HSE06": 11.86}, {"member": "n = 4 (Al32Sc12Ga4N48)", "r²SCAN+rVV10": 11.97, "r²SCAN": 11.99, "PBEsol": 12.76, "LDA": 12.51, "HSE06": 11.84}, {"member": "n = 8 (Al28Sc12Ga8N48)", "r²SCAN+rVV10": 11.99, "r²SCAN": 12.02, "PBEsol": 12.75, "LDA": 12.48, "HSE06": 11.83}, {"member": "n = 12 (Al24Sc12Ga12N48)", "r²SCAN+rVV10": 12.0, "r²SCAN": 12.04, "PBEsol": 12.74, "LDA": 12.45, "HSE06": 11.81}, {"member": "n = 16 (Al20Ga16Sc12N48)", "r²SCAN+rVV10": 12.04, "r²SCAN": 12.08, "PBEsol": 12.76, "LDA": 12.46, "HSE06": 11.82}, {"member": "n = 24 (Ga24Sc12Al12N48)", "r²SCAN+rVV10": 12.2, "r²SCAN": 12.25, "PBEsol": 12.91, "LDA": 12.57, "HSE06": 11.92}], "agreement": {"margin": 0.05, "all methods": {"on_each_member's_sign": {"agree": 6, "disagree": 0}, "on_each_pair's_order": {"agree": 4, "disagree": 2, "too_close_to_tell": 9}}, "r²SCAN against r²SCAN+rVV10": {"on_each_member's_sign": {"agree": 6, "disagree": 0}, "on_each_pair's_order": {"agree": 7, "disagree": 0, "too_close_to_tell": 8}, "mean_difference": 0.0317, "mean_absolute_difference_as_percent_of_the_mean_size": 0.3, "mean_absolute_difference_in_changes_between_members_as_percent_of_their_mean_size": 19.7}, "PBEsol against r²SCAN+rVV10": {"on_each_member's_sign": {"agree": 6, "disagree": 0}, "on_each_pair's_order": {"agree": 5, "disagree": 0, "too_close_to_tell": 10}, "mean_difference": 0.758, "mean_absolute_difference_as_percent_of_the_mean_size": 6.3, "mean_absolute_difference_in_changes_between_members_as_percent_of_their_mean_size": 60.6}, "LDA against r²SCAN+rVV10": {"on_each_member's_sign": {"agree": 6, "disagree": 0}, "on_each_pair's_order": {"agree": 4, "disagree": 1, "too_close_to_tell": 10}, "mean_difference": 0.48, "mean_absolute_difference_as_percent_of_the_mean_size": 4.0, "mean_absolute_difference_in_changes_between_members_as_percent_of_their_mean_size": 116.8}, "HSE06 against r²SCAN+rVV10": {"on_each_member's_sign": {"agree": 6, "disagree": 0}, "on_each_pair's_order": {"agree": 5, "disagree": 0, "too_close_to_tell": 10}, "mean_difference": -0.182, "mean_absolute_difference_as_percent_of_the_mean_size": 1.5, "mean_absolute_difference_in_changes_between_members_as_percent_of_their_mean_size": 83.9}}}, {"quantity": "the wurtzite phase's e33, in C/m²", "methods_and_checks": ["DFT, for one domain at 0 K, from structures that the learned potential PET-MAD proposed. Each functional has its own relaxations. Against measurements, the constants e of stress-free cells in r²SCAN+rVV10 had errors of −13 to +24% (14 values) in AlN and its alloys."], "members": [{"member": "n = 0 (Al36Sc12N48)", "r²SCAN+rVV10": 2.25, "r²SCAN": 2.17, "PBEsol": 2.36, "LDA": 2.49, "HSE06": 2.27}, {"member": "n = 4 (Al32Sc12Ga4N48)", "r²SCAN+rVV10": 2.12, "r²SCAN": 2.05, "PBEsol": 2.21, "LDA": 2.33, "HSE06": 2.13}, {"member": "n = 8 (Al28Sc12Ga8N48)", "r²SCAN+rVV10": 2.02, "r²SCAN": 1.94, "PBEsol": 2.09, "LDA": 2.2, "HSE06": 2.02}, {"member": "n = 12 (Al24Sc12Ga12N48)", "r²SCAN+rVV10": 1.92, "r²SCAN": 1.84, "PBEsol": 1.96, "LDA": 2.07, "HSE06": 1.91}, {"member": "n = 16 (Al20Ga16Sc12N48)", "r²SCAN+rVV10": 1.84, "r²SCAN": 1.76, "PBEsol": 1.86, "LDA": 1.97, "HSE06": 1.82}, {"member": "n = 24 (Ga24Sc12Al12N48)", "r²SCAN+rVV10": 1.69, "r²SCAN": 1.61, "PBEsol": 1.68, "LDA": 1.79, "HSE06": 1.65}], "agreement": {"margin": 0.015, "all methods": {"on_each_member's_sign": {"agree": 6, "disagree": 0}, "on_each_pair's_order": {"agree": 15, "disagree": 0}}, "r²SCAN against r²SCAN+rVV10": {"on_each_member's_sign": {"agree": 6, "disagree": 0}, "on_each_pair's_order": {"agree": 15, "disagree": 0}, "mean_difference": -0.0783, "mean_absolute_difference_as_percent_of_the_mean_size": 4.0, "mean_absolute_difference_in_changes_between_members_as_percent_of_their_mean_size": 1.3}, "PBEsol against r²SCAN+rVV10": {"on_each_member's_sign": {"agree": 6, "disagree": 0}, "on_each_pair's_order": {"agree": 15, "disagree": 0}, "mean_difference": 0.0533, "mean_absolute_difference_as_percent_of_the_mean_size": 2.9, "mean_absolute_difference_in_changes_between_members_as_percent_of_their_mean_size": 22.5}, "LDA against r²SCAN+rVV10": {"on_each_member's_sign": {"agree": 6, "disagree": 0}, "on_each_pair's_order": {"agree": 15, "disagree": 0}, "mean_difference": 0.168, "mean_absolute_difference_as_percent_of_the_mean_size": 8.5, "mean_absolute_difference_in_changes_between_members_as_percent_of_their_mean_size": 25.9}, "HSE06 against r²SCAN+rVV10": {"on_each_member's_sign": {"agree": 6, "disagree": 0}, "on_each_pair's_order": {"agree": 15, "disagree": 0}, "mean_difference": -0.00667, "mean_absolute_difference_as_percent_of_the_mean_size": 0.8, "mean_absolute_difference_in_changes_between_members_as_percent_of_their_mean_size": 10.7}}}, {"quantity": "the wurtzite phase's d33 with its plane clamped, in pm/V", "methods_and_checks": ["DFT, for one domain at 0 K, from structures that the learned potential PET-MAD proposed. Each functional has its own relaxations. Against measurements, the constants d of stress-free cells in r²SCAN+rVV10 had errors of −22 to +28% (9 values) in AlN and its alloys."], "members": [{"member": "n = 0 (Al36Sc12N48)", "r²SCAN+rVV10": 9.06, "r²SCAN": 8.66, "PBEsol": 10.55, "LDA": 10.84, "HSE06": 9.2}, {"member": "n = 4 (Al32Sc12Ga4N48)", "r²SCAN+rVV10": 8.32, "r²SCAN": 7.96, "PBEsol": 9.51, "LDA": 9.72, "HSE06": 8.4}, {"member": "n = 8 (Al28Sc12Ga8N48)", "r²SCAN+rVV10": 7.77, "r²SCAN": 7.43, "PBEsol": 8.73, "LDA": 8.89, "HSE06": 7.81}, {"member": "n = 12 (Al24Sc12Ga12N48)", "r²SCAN+rVV10": 7.3, "r²SCAN": 6.95, "PBEsol": 8.06, "LDA": 8.21, "HSE06": 7.25}, {"member": "n = 16 (Al20Ga16Sc12N48)", "r²SCAN+rVV10": 6.95, "r²SCAN": 6.61, "PBEsol": 7.57, "LDA": 7.7, "HSE06": 6.84}, {"member": "n = 24 (Ga24Sc12Al12N48)", "r²SCAN+rVV10": 6.29, "r²SCAN": 5.97, "PBEsol": 6.67, "LDA": 6.78, "HSE06": 6.11}], "agreement": {"margin": 0.05, "all methods": {"on_each_member's_sign": {"agree": 6, "disagree": 0}, "on_each_pair's_order": {"agree": 15, "disagree": 0}}, "r²SCAN against r²SCAN+rVV10": {"on_each_member's_sign": {"agree": 6, "disagree": 0}, "on_each_pair's_order": {"agree": 15, "disagree": 0}, "mean_difference": -0.352, "mean_absolute_difference_as_percent_of_the_mean_size": 4.6, "mean_absolute_difference_in_changes_between_members_as_percent_of_their_mean_size": 2.6}, "PBEsol against r²SCAN+rVV10": {"on_each_member's_sign": {"agree": 6, "disagree": 0}, "on_each_pair's_order": {"agree": 15, "disagree": 0}, "mean_difference": 0.9, "mean_absolute_difference_as_percent_of_the_mean_size": 11.8, "mean_absolute_difference_in_changes_between_members_as_percent_of_their_mean_size": 40.5}, "LDA against r²SCAN+rVV10": {"on_each_member's_sign": {"agree": 6, "disagree": 0}, "on_each_pair's_order": {"agree": 15, "disagree": 0}, "mean_difference": 1.08, "mean_absolute_difference_as_percent_of_the_mean_size": 14.1, "mean_absolute_difference_in_changes_between_members_as_percent_of_their_mean_size": 46.7}, "HSE06 against r²SCAN+rVV10": {"on_each_member's_sign": {"agree": 6, "disagree": 0}, "on_each_pair's_order": {"agree": 15, "disagree": 0}, "mean_difference": -0.0133, "mean_absolute_difference_as_percent_of_the_mean_size": 1.3, "mean_absolute_difference_in_changes_between_members_as_percent_of_their_mean_size": 12.3}}}, {"quantity": "the wurtzite phase's thickness coupling kt², in %", "methods_and_checks": ["DFT, for one domain at 0 K, from structures that the learned potential PET-MAD proposed. Each functional has its own relaxations. Against measurements, the coupling of stress-free cells in r²SCAN+rVV10 had errors of −4 to +94% (7 values) in AlN and its alloys."], "members": [{"member": "n = 0 (Al36Sc12N48)", "r²SCAN+rVV10": 16.1, "r²SCAN": 15.0, "PBEsol": 18.0, "LDA": 19.5, "HSE06": 16.6}, {"member": "n = 4 (Al32Sc12Ga4N48)", "r²SCAN+rVV10": 14.3, "r²SCAN": 13.3, "PBEsol": 15.7, "LDA": 17.0, "HSE06": 14.6}, {"member": "n = 8 (Al28Sc12Ga8N48)", "r²SCAN+rVV10": 12.9, "r²SCAN": 11.9, "PBEsol": 13.9, "LDA": 15.0, "HSE06": 13.1}, {"member": "n = 12 (Al24Sc12Ga12N48)", "r²SCAN+rVV10": 11.7, "r²SCAN": 10.7, "PBEsol": 12.3, "LDA": 13.4, "HSE06": 11.7}, {"member": "n = 16 (Al20Ga16Sc12N48)", "r²SCAN+rVV10": 10.7, "r²SCAN": 9.8, "PBEsol": 11.1, "LDA": 12.1, "HSE06": 10.6}, {"member": "n = 24 (Ga24Sc12Al12N48)", "r²SCAN+rVV10": 9.0, "r²SCAN": 8.1, "PBEsol": 8.9, "LDA": 9.8, "HSE06": 8.7}], "agreement": {"margin": 0.15, "all methods": {"on_each_member's_sign": {"agree": 6, "disagree": 0}, "on_each_pair's_order": {"agree": 15, "disagree": 0}}, "r²SCAN against r²SCAN+rVV10": {"on_each_member's_sign": {"agree": 6, "disagree": 0}, "on_each_pair's_order": {"agree": 15, "disagree": 0}, "mean_difference": -0.983, "mean_absolute_difference_as_percent_of_the_mean_size": 7.9, "mean_absolute_difference_in_changes_between_members_as_percent_of_their_mean_size": 2.7}, "PBEsol against r²SCAN+rVV10": {"on_each_member's_sign": {"agree": 6, "disagree": 0}, "on_each_pair's_order": {"agree": 15, "disagree": 0}, "mean_difference": 0.867, "mean_absolute_difference_as_percent_of_the_mean_size": 7.2, "mean_absolute_difference_in_changes_between_members_as_percent_of_their_mean_size": 28.2}, "LDA against r²SCAN+rVV10": {"on_each_member's_sign": {"agree": 6, "disagree": 0}, "on_each_pair's_order": {"agree": 15, "disagree": 0}, "mean_difference": 2.02, "mean_absolute_difference_as_percent_of_the_mean_size": 16.2, "mean_absolute_difference_in_changes_between_members_as_percent_of_their_mean_size": 36.4}, "HSE06 against r²SCAN+rVV10": {"on_each_member's_sign": {"agree": 6, "disagree": 0}, "on_each_pair's_order": {"agree": 15, "disagree": 0}, "mean_difference": 0.1, "mean_absolute_difference_as_percent_of_the_mean_size": 1.9, "mean_absolute_difference_in_changes_between_members_as_percent_of_their_mean_size": 11.4}}}, {"quantity": "the wurtzite phase's C33, in GPa", "methods_and_checks": ["DFT, for one domain at 0 K, from structures that the learned potential PET-MAD proposed. Each functional has its own relaxations. Against measurements, the stiffness of stress-free cells in r²SCAN+rVV10 had errors of −16 to +14% (19 values) in AlN and its alloys."], "members": [{"member": "n = 0 (Al36Sc12N48)", "r²SCAN+rVV10": 248.0, "r²SCAN": 251.0, "PBEsol": 224.0, "LDA": 230.0, "HSE06": 246.0}, {"member": "n = 4 (Al32Sc12Ga4N48)", "r²SCAN+rVV10": 255.0, "r²SCAN": 257.0, "PBEsol": 233.0, "LDA": 240.0, "HSE06": 254.0}, {"member": "n = 8 (Al28Sc12Ga8N48)", "r²SCAN+rVV10": 260.0, "r²SCAN": 262.0, "PBEsol": 239.0, "LDA": 247.0, "HSE06": 259.0}, {"member": "n = 12 (Al24Sc12Ga12N48)", "r²SCAN+rVV10": 263.0, "r²SCAN": 265.0, "PBEsol": 243.0, "LDA": 252.0, "HSE06": 263.0}, {"member": "n = 16 (Al20Ga16Sc12N48)", "r²SCAN+rVV10": 265.0, "r²SCAN": 266.0, "PBEsol": 246.0, "LDA": 256.0, "HSE06": 266.0}, {"member": "n = 24 (Ga24Sc12Al12N48)", "r²SCAN+rVV10": 269.0, "r²SCAN": 269.0, "PBEsol": 252.0, "LDA": 264.0, "HSE06": 271.0}], "agreement": {"margin": 1.5, "all methods": {"on_each_member's_sign": {"agree": 6, "disagree": 0}, "on_each_pair's_order": {"agree": 14, "disagree": 0, "too_close_to_tell": 1}}, "r²SCAN against r²SCAN+rVV10": {"on_each_member's_sign": {"agree": 6, "disagree": 0}, "on_each_pair's_order": {"agree": 14, "disagree": 0, "too_close_to_tell": 1}, "mean_difference": 1.67, "mean_absolute_difference_as_percent_of_the_mean_size": 0.6, "mean_absolute_difference_in_changes_between_members_as_percent_of_their_mean_size": 13.0}, "PBEsol against r²SCAN+rVV10": {"on_each_member's_sign": {"agree": 6, "disagree": 0}, "on_each_pair's_order": {"agree": 15, "disagree": 0}, "mean_difference": -20.5, "mean_absolute_difference_as_percent_of_the_mean_size": 7.9, "mean_absolute_difference_in_changes_between_members_as_percent_of_their_mean_size": 32.6}, "LDA against r²SCAN+rVV10": {"on_each_member's_sign": {"agree": 6, "disagree": 0}, "on_each_pair's_order": {"agree": 15, "disagree": 0}, "mean_difference": -11.8, "mean_absolute_difference_as_percent_of_the_mean_size": 4.6, "mean_absolute_difference_in_changes_between_members_as_percent_of_their_mean_size": 61.6}, "HSE06 against r²SCAN+rVV10": {"on_each_member's_sign": {"agree": 6, "disagree": 0}, "on_each_pair's_order": {"agree": 15, "disagree": 0}, "mean_difference": -0.167, "mean_absolute_difference_as_percent_of_the_mean_size": 0.4, "mean_absolute_difference_in_changes_between_members_as_percent_of_their_mean_size": 19.6}}}]}